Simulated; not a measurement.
{"material": "amorphous SiO₂/largely crystalline HfO₂ with an oxide layer of 50% Al and 50% Hg", "family": "dipole layers between amorphous silica and largely crystalline hafnia", "design": {"dopant": "Hg", "codopant": "Al", "share": 50}, "added_cations_1e14_per_cm2": {"Al": 3.63, "Hg": 3.63}, "method": "Learned potentials made this structure. NEP89 quenched the two films, and PET-MAD relaxed them, and then, with every mass set to 25 u, melted the middle of the stack at 5000 K, held it at 3200 K for 4.5 ps, cooled it to 1400 K in 9 ps and then to 100 K, and relaxed it. r²SCAN at 500 eV (PAW, Γ point, dipole correction) then relaxed it for up to 12 steps, towards 0.12 eV/Å. Atoms tagged 0 stayed where the potentials put them, and those tagged 2 moved as one body. The undoped stacks' and crystalline oxides' values were calculated beforehand in the DFT code, with the same PAW files. A threshold shift is the vacuum step of a blank, which is the same stack with a layer of HfO₂, less this stack's.", "check_against_measurements": "This method missed its check: for six elements, differences between mean shifts were 0.32 V off, where 0.25 was allowed and predicting no change gives 0.44. That supports a large change's direction, and not its size. The other quantities are unchecked. Measured with Al alone, in other stacks: +40 mV for each 10¹⁴/cm² (Suarez-Segovia et al., IEEE Electron Device Letters), and +0.12 V for 0.56 nm of its oxide (Zheng et al., IEEE Transactions on Electron Devices, 2022). No measured shift was compared for Hg.", "limits": "There is no silicon channel, gate metal or fixed charge, and the layer was put at the interface by hand. The potentials have no explicit long-range electrostatics. PET-MAD's energies favour large dipoles more than r²SCAN's do, so it probably exaggerates differences between layers. The slab's free faces can set its gap. The melt's height is fixed by an assumed volume for each oxide, which the added thickness mostly repeats.", "note": "This is one small glass. Its step scatters from glass to glass by 0.6 to 1.2 V, depending on the layer, so only the mean of many is a prediction. A state's shares are as the DFT code divides it among the atoms, and another division would give other shares.", "zero_of_the_shifts": "The blank only adds HfO₂ to HfO₂, which should shift nothing, yet its vacuum step lies 0.26 ± 0.05 V from that of the stack with no layer, for an unknown cause. So the zero of these shifts is unsure by about that much, and those from the blank were mostly more negative than the measured ones.", "threshold_shift_of_all_cells_V": {"mean": -0.323, "standard_error": 0.075, "cells": 103, "mean_from_the_stack_with_no_layer": -0.052}, "r2SCAN": {"vacuum_step_hafnia_less_silica_eV": -0.467, "slab_gap_eV": 2.563, "highest_filled_state_shares": {"O": 0.92, "Si": 0.0, "Hf": 0.05, "Hg": 0.03, "Al": 0.0}, "lowest_empty_state_shares": {"O": 0.54, "Si": 0.07, "Hf": 0.02, "Hg": 0.37, "Al": 0.0}, "threshold_shift_V": -1.193, "largest_force_left_eV_per_angstrom": 0.069, "dopants": {"Al": {"effective_coordination_number": 4.4, "oxygen_bond_angstrom": 1.796, "share_of_its_oxygens_on_Si": 0.38, "share_of_its_oxygens_on_Hf": 0.62}, "Hg": {"effective_coordination_number": 2.57, "oxygen_bond_angstrom": 2.09, "share_of_its_oxygens_on_Si": 0.56, "share_of_its_oxygens_on_Hf": 0.67}}, "Si_O_Si_bridges": 39, "oxygens_on_one_Si": 18, "O_O_bonds": 0}, "structure_from_the_learned_potentials": {"cell_angstrom": [10.5, 10.5, 29.0], "elements": "O O O O O O Si O O O O Si O Si O O O O O O Si Si O O O Si O O Si Si O O Si O O O Si Si O O O Si O Si O Si O O O O O Si Si Si O O Si Si O Si O Si O Si O O O Si O O O Si O Hf Hf O O Hf O Hf Hf O O Hf O O Hf O O O O O Hf Hf Hf O O O O O O Hf O Hf O O O Hf O Hf O Hf Hf Hf O O Hf O O O O O O Hf O O O O O O O O Hf O O O Hf Hf O O Hf Hf O O O O O Hg Al O Hg Hg O O O O O Al O Al Al Hg", "tags": "011100101001001010101011100101000010110010110100011001110010010011011101122211221122222221111111222122221222111221111121211112221121122121222111111111111111111111", "positions_angstrom": [[5.513, 0.102, 5.671], [9.745, 0.684, 10.073], [0.081, 6.485, 12.043], [6.334, 7.113, 10.435], [1.048, 9.253, 6.434], [4.401, 6.578, 8.559], [4.3, 3.822, 9.712], [0.268, 1.223, 5.63], [3.58, 4.45, 14.912], [9.171, 1.807, 7.616], [7.974, 6.078, 5.502], [6.294, 2.966, 17.933], [6.774, 4.021, 6.48], [9.333, 6.546, 8.243], [8.477, 0.874, 12.458], [2.059, 8.61, 8.748], [10.42, 6.986, 17.489], [5.366, 3.629, 8.561], [9.522, 7.006, 9.807], [2.837, 3.448, 9.121], [5.161, 7.678, 9.522], [8.251, 4.642, 6.28], [4.673, 4.088, 11.17], [7.397, 7.583, 15.077], [6.072, 1.413, 13.45], [6.03, 10.327, 8.685], [4.247, 4.987, 6.517], [6.318, 0.218, 10.212], [10.263, 1.562, 8.768], [2.371, 7.948, 10.161], [8.074, 7.434, 7.689], [4.642, 2.486, 6.262], [9.298, 1.867, 5.996], [9.106, 3.44, 5.558], [0.523, 0.489, 12.493], [2.879, 0.58, 6.17], [7.629, 1.021, 13.838], [1.497, 5.722, 11.655], [4.71, 0.629, 8.144], [7.489, 8.835, 5.575], [3.129, 10.491, 13.021], [4.408, 0.924, 6.554], [1.164, 8.564, 11.043], [2.003, 1.18, 12.615], [7.22, 0.104, 7.631], [4.146, 4.259, 16.513], [5.75, 8.758, 8.448], [9.016, 5.047, 7.669], [2.831, 7.26, 6.614], [2.264, 1.769, 11.086], [2.196, 2.33, 13.711], [1.318, 0.357, 6.55], [1.547, 7.996, 7.341], [1.68, 3.062, 10.266], [2.091, 6.345, 10.247], [1.277, 4.159, 11.365], [7.268, 7.373, 6.255], [4.265, 6.544, 6.937], [9.31, 9.027, 11.618], [5.257, 3.793, 6.949], [1.049, 0.831, 8.087], [6.571, 8.922, 14.829], [5.643, 7.14, 6.295], [7.098, 10.354, 6.019], [8.198, 2.144, 14.852], [3.937, 8.279, 10.49], [0.276, 7.023, 7.623], [9.664, 0.15, 11.623], [5.492, 8.929, 13.598], [0.33, 2.922, 9.406], [8.124, 0.929, 5.358], [10.202, 7.771, 11.097], [0.316, 2.71, 15.419], [0.38, 1.916, 23.212], [0.381, 7.171, 23.21], [5.633, 3.069, 23.633], [2.672, 3.152, 16.671], [7.122, 5.879, 16.074], [9.135, 8.32, 23.635], [9.132, 9.756, 22.106], [0.237, 0.859, 19.438], [9.115, 1.904, 19.913], [2.126, 8.318, 23.636], [7.38, 7.172, 23.215], [7.38, 0.667, 21.625], [3.88, 0.666, 21.623], [2.131, 4.505, 22.113], [5.631, 8.32, 23.642], [9.131, 5.878, 23.583], [7.49, 7.055, 17.727], [5.669, 10.116, 19.965], [3.906, 7.645, 17.966], [5.598, 8.831, 18.27], [3.764, 9.272, 14.758], [7.563, 0.78, 19.493], [7.642, 10.119, 14.648], [7.384, 3.393, 21.818], [3.881, 5.918, 21.628], [0.384, 5.909, 21.63], [9.133, 7.254, 19.794], [0.382, 3.384, 21.821], [3.88, 7.169, 23.214], [5.628, 0.629, 23.58], [2.13, 9.754, 22.105], [6.562, 5.337, 13.978], [0.381, 8.633, 21.812], [2.134, 5.876, 23.584], [5.632, 4.509, 22.109], [1.241, 5.264, 15.205], [3.884, 0.999, 19.592], [5.235, 3.018, 16.71], [5.63, 9.757, 22.111], [9.135, 4.507, 22.112], [7.34, 5.848, 19.516], [5.731, 7.334, 19.632], [9.101, 4.797, 19.99], [3.935, 6.183, 19.497], [5.616, 2.173, 19.213], [2.129, 3.066, 23.641], [7.107, 4.39, 17.958], [3.881, 3.392, 21.824], [2.322, 9.673, 16.155], [2.178, 2.072, 19.178], [2.286, 8.894, 18.264], [5.568, 4.875, 20.03], [9.13, 0.626, 23.579], [3.882, 8.64, 21.825], [0.38, 0.659, 21.627], [7.471, 9.706, 18.068], [10.225, 1.598, 17.637], [7.38, 5.919, 21.631], [0.591, 4.53, 17.916], [9.124, 8.481, 18.311], [9.131, 3.068, 23.638], [5.629, 5.878, 23.583], [3.975, 10.197, 18.122], [7.381, 1.923, 23.208], [0.297, 5.93, 19.506], [7.38, 8.64, 21.824], [2.13, 0.624, 23.577], [3.88, 1.919, 23.209], [9.101, 2.786, 16.486], [2.204, 10.092, 19.952], [1.956, 7.263, 19.473], [3.216, 7.506, 14.86], [3.586, 4.795, 18.019], [0.358, 9.6, 18.144], [5.954, 3.437, 13.601], [0.091, 5.528, 16.517], [5.455, 9.186, 16.049], [1.189, 0.848, 15.957], [6.351, 6.309, 12.237], [2.598, 5.933, 12.755], [2.086, 4.72, 19.99], [7.512, 1.916, 17.629], [8.989, 4.844, 16.083], [9.137, 9.917, 19.943], [2.127, 3.708, 18.39], [5.25, 5.528, 16.359], [1.901, 3.465, 15.068], [2.711, 5.944, 14.445], [4.926, 0.066, 11.708]]}, "structure_after_r2SCAN": {"cell_angstrom": [10.5, 10.5, 29.0], "elements": "O O O O O O Si O O O O Si O Si O O O O O O Si Si O O O Si O O Si Si O O Si O O O Si Si O O O Si O Si O Si O O O O O Si Si Si O O Si Si O Si O Si O Si O O O Si O O O Si O Hf Hf O O Hf O Hf Hf O O Hf O O Hf O O O O O Hf Hf Hf O O O O O O Hf O Hf O O O Hf O Hf O Hf Hf Hf O O Hf O O O O O O Hf O O O O O O O O Hf O O O Hf Hf O O Hf Hf O O O O O Hg Al O Hg Hg O O O O O Al O Al Al Hg", "tags": "011100101001001010101011100101000010110010110100011001110010010011011101122211221122222221111111222122221222111221111121211112221121122121222111111111111111111111", "positions_angstrom": [[5.513, 0.102, 5.671], [9.712, 0.675, 10.035], [0.038, 6.451, 12.005], [6.337, 7.118, 10.409], [1.048, 9.253, 6.434], [4.401, 6.578, 8.559], [4.301, 3.769, 9.718], [0.268, 1.223, 5.63], [3.395, 4.43, 14.745], [9.171, 1.807, 7.616], [7.974, 6.078, 5.502], [6.084, 2.961, 17.716], [6.774, 4.021, 6.48], [9.333, 6.546, 8.243], [8.374, 0.862, 12.368], [2.059, 8.61, 8.748], [10.175, 6.997, 17.271], [5.366, 3.629, 8.561], [9.5, 6.999, 9.796], [2.837, 3.448, 9.121], [5.152, 7.678, 9.516], [8.251, 4.642, 6.28], [4.66, 4.006, 11.183], [7.186, 7.539, 14.875], [5.93, 1.338, 13.336], [6.03, 10.327, 8.685], [4.247, 4.987, 6.517], [6.312, 0.222, 10.203], [10.263, 1.562, 8.768], [2.349, 7.919, 10.151], [8.074, 7.434, 7.689], [4.642, 2.486, 6.262], [9.298, 1.867, 5.996], [9.106, 3.44, 5.558], [0.428, 0.474, 12.444], [2.879, 0.58, 6.17], [7.493, 0.987, 13.731], [1.457, 5.717, 11.58], [4.71, 0.629, 8.144], [7.489, 8.835, 5.575], [3.018, 10.454, 12.903], [4.408, 0.924, 6.554], [1.15, 8.527, 11.05], [1.913, 1.147, 12.528], [7.22, 0.104, 7.631], [3.929, 4.249, 16.348], [5.75, 8.758, 8.448], [9.016, 5.047, 7.669], [2.831, 7.26, 6.614], [2.186, 1.719, 10.996], [2.113, 2.318, 13.583], [1.318, 0.357, 6.55], [1.547, 7.996, 7.341], [1.656, 3.054, 10.234], [2.015, 6.324, 10.15], [1.269, 4.144, 11.34], [7.268, 7.373, 6.255], [4.265, 6.544, 6.937], [9.268, 9.01, 11.577], [5.257, 3.793, 6.949], [1.049, 0.831, 8.087], [6.394, 8.901, 14.655], [5.643, 7.14, 6.295], [7.098, 10.354, 6.019], [8.021, 2.126, 14.73], [3.914, 8.235, 10.487], [0.276, 7.023, 7.623], [9.58, 0.137, 11.577], [5.314, 8.917, 13.43], [0.309, 2.944, 9.366], [8.124, 0.929, 5.358], [10.175, 7.758, 11.088], [0.115, 2.701, 15.191], [0.115, 1.946, 22.999], [0.116, 7.201, 22.998], [5.368, 3.099, 23.421], [2.465, 3.139, 16.501], [6.898, 5.856, 15.917], [8.869, 8.351, 23.422], [8.866, 9.786, 21.894], [0.002, 0.873, 19.238], [8.872, 1.917, 19.692], [1.86, 8.349, 23.424], [7.115, 7.202, 23.002], [7.115, 0.697, 21.413], [3.614, 0.697, 21.411], [1.865, 4.535, 21.901], [5.366, 8.35, 23.43], [8.866, 5.908, 23.371], [7.233, 7.077, 17.536], [5.394, 10.136, 19.756], [3.663, 7.66, 17.774], [5.356, 8.839, 18.088], [3.581, 9.265, 14.647], [7.32, 0.8, 19.292], [7.51, 10.062, 14.497], [7.119, 3.423, 21.606], [3.615, 5.948, 21.416], [0.118, 5.94, 21.418], [8.89, 7.279, 19.592], [0.117, 3.414, 21.608], [3.615, 7.199, 23.002], [5.362, 0.659, 23.368], [1.864, 9.784, 21.892], [6.382, 5.241, 13.883], [0.115, 8.664, 21.599], [1.868, 5.906, 23.372], [5.367, 4.539, 21.896], [1.064, 5.27, 15.005], [3.638, 0.994, 19.372], [5.031, 3.007, 16.487], [5.365, 9.787, 21.898], [8.869, 4.537, 21.9], [7.087, 5.869, 19.319], [5.482, 7.353, 19.449], [8.842, 4.814, 19.762], [3.685, 6.206, 19.29], [5.388, 2.175, 18.984], [1.863, 3.096, 23.429], [6.893, 4.389, 17.739], [3.616, 3.422, 21.612], [2.055, 9.639, 15.942], [1.943, 2.089, 18.994], [2.027, 8.895, 18.057], [5.318, 4.888, 19.803], [8.864, 0.656, 23.366], [3.616, 8.67, 21.613], [0.115, 0.69, 21.414], [7.223, 9.722, 17.876], [10.055, 1.634, 17.443], [7.114, 5.949, 21.418], [0.339, 4.519, 17.672], [8.875, 8.499, 18.114], [8.866, 3.098, 23.426], [5.364, 5.908, 23.37], [3.723, 10.212, 17.882], [7.116, 1.953, 22.995], [0.038, 5.932, 19.29], [7.114, 8.671, 21.611], [1.864, 0.654, 23.364], [3.614, 1.949, 22.997], [8.935, 2.832, 16.339], [1.96, 10.099, 19.734], [1.694, 7.269, 19.253], [3.08, 7.492, 14.786], [3.342, 4.794, 17.836], [0.105, 9.617, 17.929], [5.755, 3.353, 13.523], [-0.126, 5.557, 16.288], [5.286, 9.185, 15.875], [0.933, 0.816, 15.732], [6.251, 6.264, 12.186], [2.588, 6.005, 12.627], [1.799, 4.729, 19.77], [7.315, 1.931, 17.422], [8.784, 4.865, 15.866], [8.891, 9.94, 19.73], [1.878, 3.709, 18.193], [5.019, 5.532, 16.215], [1.711, 3.453, 14.901], [2.58, 5.947, 14.326], [4.848, 0.033, 11.635]]}, "run_times": ["melt and quench of 2 cells with the learned potential PET-MAD, 64 runs (162 atoms): 2,296 to 6,358 s each on 4 vCPUs (AMD EPYC, Intel Xeon).", "r²SCAN relaxation, 126 runs (162 atoms): 115 to 1,462 s each on 16 vCPUs (AMD EPYC, Intel Xeon).", "HSE06 single point, 4 runs (162 atoms): 617 to 666 s each on 16 vCPUs (AMD EPYC)."]}